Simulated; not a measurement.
{"formula": "Ba3PI2", "space_group": "C2/m", "property": "electric field gradients and quadrupole couplings", "method": {"name": "r²SCAN+rVV10", "program": "dft", "known_error": "In our tests on 74 crystals, 83 quadrupole couplings of various elements lay typically 10% from the measured ones, and within 25% four times in five, though small ones can be far off."}, "notes": ["The gradients are for atoms at rest. Vzz is the tensor's principal value of largest size. A coupling is the size of eQVzz/h, for the isotope's tabulated quadrupole moment Q (Stone, IAEA, INDC(NDS)-0833, 2021). A site's number counts its element's sites in the structure's order.", "Spin–orbit coupling is left out, which can move the gradients at and beside I. In our tests it moved some heavy elements' by next to nothing, and Bi's in Bi₂Se₃ by over half."], "caution": "Some of these results are doubtful; see the notes after them.", "values": {"sites": {"Ba1": {"Vzz_1e21_V_per_m2": 6.43, "asymmetry": 0.77, "isotope": "137Ba", "quadrupole_coupling_size_MHz": 36.7, "highest_NQR_line_MHz": 20.1}, "Ba2": {"Vzz_1e21_V_per_m2": 6.62, "asymmetry": 0.77, "isotope": "137Ba", "quadrupole_coupling_size_MHz": 37.8, "highest_NQR_line_MHz": 20.7}, "P": {"Vzz_1e21_V_per_m2": 0.47, "asymmetry": 0.15}, "I1": {"Vzz_1e21_V_per_m2": 1.72, "asymmetry": 0.06, "Vzz_axis": "at 78° to its shortest bond (to Ba)", "isotope": "127I", "quadrupole_coupling_size_MHz": 28.7, "highest_NQR_line_MHz": 8.6}, "I2": {"Vzz_1e21_V_per_m2": -2.96, "asymmetry": 0.09, "Vzz_axis": "at 14° to its shortest bond (to Ba)", "isotope": "127I", "quadrupole_coupling_size_MHz": 49.3, "highest_NQR_line_MHz": 14.8}, "I3": {"Vzz_1e21_V_per_m2": 1.62, "asymmetry": 0.69, "Vzz_axis": "towards a neighbouring Ba", "isotope": "127I", "quadrupole_coupling_size_MHz": 26.9, "highest_NQR_line_MHz": 7.49}}}, "structure": {"cell": {"a": 8.311, "b": 14.331, "c": 8.519, "beta": 108.83}, "sites": [["Ba", "4i", 0.2908, 0, 0.7884], ["Ba", "8j", 0.2458, 0.3193, 0.781], ["P", "4g", 0, 0.3316, 0], ["I", "2a", 0, 0, 0], ["I", "2d", 0, 0.5, 0.5], ["I", "4h", 0, 0.1556, 0.5]], "relaxed_in": "r²SCAN+rVV10", "starting_structure": "a calculated one from the Open Quantum Materials Database"}, "ground_state": {"method": "r²SCAN+rVV10", "program": "dft", "energy_above_hull_meV_per_atom": 0, "magnetic_order": "none"}, "notes_on_the_results": {"notes": ["By Löwdin's projections, I1's p orbital along the axis of Vzz holds 1.75 electrons, and the two across it 1.73 each on average; I2's p orbital along the axis of Vzz holds 1.75 electrons, and the two across it 1.76 each on average; I3's p orbital along the axis of Vzz holds 1.76 electrons, and the two across it 1.76 each on average. These counts move charge from anions to cations, so they compare only between sites with like neighbours, and to about 0.03 electron. In our tests an imbalance of under 0.2 electron followed the gradient poorly.", "At Ba1, Ba2 and P, a coarser mesh of k-points may change the gradient by up to a quarter, or by 0.04 × 10²¹ V/m² where it is small."]}, "run_times": {"this_property": ["r²SCAN+rVV10 single point with electric field gradients, 2 runs (12 atoms): 39 s (192 k-points) and 40 s (448 k-points) on 16 vCPUs (Intel Xeon).", "r²SCAN+rVV10 single point (12 atoms, 192 k-points): 36 s on 16 vCPUs (Intel Xeon).", "Together these used 31 vCPU-minutes."]}}